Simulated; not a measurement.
{"formula": "Li3SbS4", "space_group": "I-42m", "property": "effective masses", "method": {"name": "r²SCAN without spin–orbit coupling or phonons, as the bare bands' conductivity masses, averaged over each edge's carriers at 300 K", "program": "The DFT code and BoltzTraP2 26.3.1", "known_error": "In our tests against HSE06 with spin–orbit coupling, r²SCAN's mean masses were 8% off for the electrons of 12 semiconductors and 13% off for the holes of nine, which were mostly too light."}, "notes": ["A carrier's mass is the harmonic mean over directions.", "The distance to the next band is the least at one k-point, among the states within 0.1 eV of the edge.", "Spin–orbit coupling on its heavy atoms can change the masses markedly.", "Coordinates of k are in the reciprocal axes of the conventional cell.", "The remaining notes are on the crystal's structure and ground state.", "The gap in r²SCAN is typically 20 to 30% too narrow, by our tests."], "values": {"electron_mass_mₑ": 1.1, "electron_masses_by_direction_mₑ": {"in the ab plane": 0.85, "along c": 4.0}, "electron_density_of_states_mass_mₑ": 1.9, "effective_density_of_conduction_states_at_300_K_per_cm3": 6.4e+19, "conduction_bottom_at": "zone-boundary point k = (0.5, 0.5, 0)", "distance_to_the_next_conduction_band_eV": 1.03, "hole_mass_mₑ": 1.8, "hole_masses_by_direction_mₑ": {"in the ab plane": 2.0, "along c": 1.6}, "hole_density_of_states_mass_mₑ": 6.2, "effective_density_of_valence_states_at_300_K_per_cm3": 3.9e+20, "valence_top_at": "Γ", "distance_to_the_next_valence_band_eV": 0.0}, "structure": {"cell": {"a": 5.653, "c": 10.911}, "sites": [["Li", "2a", 0, 0, 0], ["Li", "4d", 0, 0.5, 0.25], ["Sb", "2b", 0, 0, 0.5], ["S", "8i", 0.2389, 0.2389, 0.3746]], "relaxed_in": "r²SCAN", "starting_structure": "a calculated one from the Materials Project"}, "ground_state": {"method": "r²SCAN", "program": "dft", "energy_above_hull_meV_per_atom": 0, "magnetic_order": "none"}, "run_times": {"this_property": ["r²SCAN single point with band energies (8 atoms, 75 k-points, bands at 38 k-points): 9 s on 4 vCPUs (Intel Xeon).", "r²SCAN single point with band energies, 5 runs (8 atoms, 75 k-points): from 8 s (bands at 204 k-points) to 14 s (bands at 320 k-points) on 16 vCPUs, summing to 52 s.", "BoltzTraP2, band interpolation and Boltzmann transport (8 atoms, 5 bands, 650 irreducible k-points): 17 s on 4 vCPUs (Intel Xeon).", "Together these used 16 vCPU-minutes."]}}